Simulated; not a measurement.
{"formula": "Co5NiPt4", "space_group": "Pmmm", "property": "orbital make-up of the electronic states", "method": {"name": "r²SCAN, with Löwdin's projections of the states", "program": "our DFT code", "known_error": "In our tests on 61 crystals, our DFT code and VASP agreed within 0.05 eV on a centre and 1 point on a share nine times in ten, but another choice of orbitals often changes a share by 10 to 60% of itself, and typically moves a centre by 0.1 eV, or by 0.3 for an early metal's d and 0.7 for a metal's p."}, "notes": ["Our DFT code projects the states on free atoms' orbitals, made orthogonal by Löwdin's method, and our own script averages over energy, so counts and shares are approximate.", "A shell's centre is the mean energy of the middle 80% of its filled states, over all its element's atoms, and its marks are the means around their 10% and 90% points. Its count includes its share of the bonds, so a formally empty shell has one too.", "Energies are from the Fermi level, and states are counted down to −12 eV. A shell may have gaps between its marks, so its centre is a mean and needn't be a level. Weight in a distant band can pull a mark far out, and the centre too.", "Densities of states are of both spins, and are converged to about 5%, except beside narrow peaks and in dips. Those at the Fermi level are averaged over about 0.1 eV, so beside a steep edge they take in its tail.", "The rest of the states lies in shells that aren't named, such as most elements' outer s, or in no orbital, as between the atoms. Most metals' empty p shells aren't projected on, so their neighbours' counts and shares take in part of that weight.", "These states are calculated without spin–orbit coupling, which would split Pt 5d.", "The remaining notes are on the crystal's structure and ground state.", "r²SCAN puts the magnetic metals Cr, Fe and Co too low in energy beside many of their compounds, so one that has been made can seem unstable, most of all where that element is among its competing phases.", "r²SCAN can give a metal moments that are too large, or that the real one lacks, and can choose the wrong order."], "structure": {"cell": {"a": 2.652, "b": 3.683, "c": 13.17}, "sites": [["Co", "1a", 0, 0, 0], ["Co", "2q", 0, 0, 0.2039], ["Co", "2q", 0, 0, 0.4111], ["Ni", "1h", 0.5, 0.5, 0.5], ["Pt", "2t", 0.5, 0.5, 0.1028], ["Pt", "2t", 0.5, 0.5, 0.3085]], "relaxed_in": "r²SCAN", "starting_structure": "a calculated one from the Alexandria database"}, "values": {"filled_shells": {"Co 3d": {"electrons_per_atom": 7.6, "centre_eV": -2.74, "lower_mark_eV": -5.1, "upper_mark_eV": -0.7}, "Ni 3d": {"electrons_per_atom": 8.8, "centre_eV": -2.24, "lower_mark_eV": -4.3, "upper_mark_eV": -0.9}, "Pt 5d": {"electrons_per_atom": 9.0, "centre_eV": -3.86, "lower_mark_eV": -6.2, "upper_mark_eV": -1.3}}, "states_at_the_fermi_level_per_eV_per_atom": 0.65, "mean_states_per_eV_per_atom_in_ranges_from_the_fermi_level": {"−1.5 to 0 eV": 1.22, "−0.3 to 0 eV": 0.87, "0 to 0.3 eV": 0.67, "0 to 1.5 eV": 0.91}, "shares_at_the_fermi_level_percent": {"Co 3d": 61, "Pt 5d": 16, "Ni 3d": 9, "the rest": 14}, "states_at_the_fermi_level_per_eV_per_atom_of_its_element": {"Co 3d": 0.79, "Ni 3d": 0.55, "Pt 5d": 0.27}}, "ground_state": {"method": "r²SCAN", "program": "our DFT code", "energy_above_hull_meV_per_atom": 29, "magnetic_order": "ferromagnetic"}, "notes_on_the_results": {"notes": ["Within 1.5 eV of the Fermi level the density of states, per eV and atom and averaged over about 0.1 eV, is highest (1.82) at the lower end of that range. Within 1.5 eV of the Fermi level it is lowest (0.54) at the upper end of that range."]}, "run_times": {"this_property": ["Our DFT code, r²SCAN single point with density of states (10 atoms, 390 k-points, 2,250-point k-mesh for the density of states, spin-polarised): 2.2 min on 16 vCPUs (Intel Xeon)."]}}